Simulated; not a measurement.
{"formula": "C18H14BrN", "space_group": "P1", "property": "orbital make-up of the electronic states", "method": {"name": "r²SCAN+rVV10, with Löwdin's projections of the states", "program": "our DFT code", "known_error": "In our tests on 61 crystals, our DFT code and VASP agreed within 0.05 eV on a centre and 1 point on a share nine times in ten, but another choice of orbitals often changes a share by 10 to 60% of itself, and typically moves a centre by 0.1 eV, or by 0.3 for an early metal's d and 0.7 for a metal's p."}, "notes": ["Our DFT code projects the states on free atoms' orbitals, made orthogonal by Löwdin's method, and our own script averages over energy, so counts and shares are approximate.", "A shell's centre is the mean energy of the middle 80% of its filled states, over all its element's atoms, and its marks are the means around their 10% and 90% points. Its count includes its share of the bonds, so a formally empty shell has one too.", "What a shell has below the lowest energy that is counted, as in the 2s bands of N, O and F, is left out, so its count can be short.", "Energies are from the valence-band top, and states are counted down to −12 eV. A shell may have gaps between its marks, so its centre is a mean and needn't be a level. Weight in a distant band can pull a mark far out, and the centre too.", "The shares of the highest filled and the lowest empty state are means over any states that are degenerate with them. Those within 0.3 eV can differ, since a flatter band nearby can outweigh that state.", "The rest of the states lies in shells that aren't named, such as most elements' outer s, or in no orbital, as between the atoms.", "These states are calculated without spin–orbit coupling, which would split Br 4p.", "The remaining notes are on the crystal's structure and ground state.", "In a crystal of molecules, the gap in r²SCAN+rVV10 was typically 35 to 45% narrower than by G₀W₀ in our tests."], "caution": "The crystal's structure or ground state is in some doubt; see the notes after the results.", "structure": {"cell": {"a": 6.891, "b": 9.01, "c": 12.026, "alpha": 79.04, "beta": 74.05, "gamma": 88.84}, "sites": [["C", "1a", 0, 0, 0], ["C", "1a", -0.0127, 0.8706, 0.9365], ["C", "1a", 0.0644, 0.0074, 0.4455], ["C", "1a", 0.0971, 0.4402, 0.8423], ["C", "1a", 0.1385, 0.2571, 0.2618], ["C", "1a", 0.1227, 0.2526, 0.6799], ["C", "1a", 0.2415, 0.0944, 0.4178], ["C", "1a", 0.1926, 0.065, 0.9887], ["C", "1a", 0.276, 0.2204, 0.3268], ["C", "1a", 0.283, 0.4216, 0.7645], ["C", "1a", 0.2937, 0.3267, 0.6849], ["C", "1a", 0.3675, 0.6845, 0.2986], ["C", "1a", 0.3822, 0.8266, 0.2273], ["C", "1a", 0.4663, 0.5552, 0.0064], ["C", "1a", 0.3909, 0.8754, 0.6675], ["C", "1a", 0.4302, 0.7835, 0.5833], ["C", "1a", 0.5359, 0.5978, 0.2995], ["C", "1a", 0.5222, 0.8831, 0.7354], ["C", "1a", 0.5701, 0.8815, 0.154], ["C", "1a", 0.6023, 0.6982, 0.5681], ["C", "1a", 0.6615, 0.4946, 0.995], ["C", "1a", 0.6785, 0.3337, 0.0598], ["C", "1a", 0.722, 0.3698, 0.9255], ["C", "1a", 0.6959, 0.7968, 0.7214], ["C", "1a", 0.7322, 0.7034, 0.6375], ["C", "1a", 0.7222, 0.6544, 0.2258], ["C", "1a", 0.742, 0.796, 0.1514], ["C", "1a", 0.8138, 0.2012, 0.2197], ["C", "1a", 0.8349, 0.307, 0.1217], ["C", "1a", 0.8275, 0.8728, 0.8776], ["C", "1a", 0.8439, 0.8025, 0.7868], ["C", "1a", 0.9232, 0.3636, 0.8419], ["C", "1a", 0.9252, 0.0441, 0.3809], ["C", "1a", 0.9389, 0.2713, 0.7589], ["C", "1a", 0.9612, 0.1684, 0.2869], ["C", "1a", 0.9443, 0.842, 0.0707], ["H", "1a", 0.0335, 0.9099, 0.5169], ["H", "1a", 0.0928, 0.5152, 0.9035], ["H", "1a", 0.067, 0.7834, 0.0985], ["H", "1a", 0.1681, 0.3565, 0.192], ["H", "1a", 0.131, 0.1826, 0.615], ["H", "1a", 0.1301, 0.8263, 0.8937], ["H", "1a", 0.3521, 0.0658, 0.4667], ["H", "1a", 0.2502, 0.8944, 0.2289], ["H", "1a", 0.4112, 0.2909, 0.307], ["H", "1a", 0.2576, 0.9434, 0.6794], ["H", "1a", 0.4165, 0.4815, 0.7662], ["H", "1a", 0.3283, 0.7784, 0.5295], ["H", "1a", 0.5363, 0.2712, 0.1024], ["H", "1a", 0.5227, 0.4886, 0.3577], ["H", "1a", 0.4914, 0.9585, 0.7981], ["H", "1a", 0.6001, 0.3259, 0.8988], ["H", "1a", 0.5782, 0.9922, 0.0985], ["H", "1a", 0.6344, 0.6269, 0.5026], ["H", "1a", 0.6765, 0.1302, 0.2528], ["H", "1a", 0.7785, 0.5751, 0.9918], ["H", "1a", 0.6916, 0.9326, 0.9109], ["H", "1a", 0.7878, 0.9748, 0.4025], ["H", "1a", 0.8051, 0.2127, 0.7557], ["H", "1a", 0.8655, 0.6353, 0.6268], ["H", "1a", 0.8546, 0.5871, 0.2258], ["H", "1a", 0.8807, 0.0803, 0.0022], ["H", "1a", 0.9724, 0.3772, 0.0852], ["H", "1a", 0.9806, 0.7411, 0.7579], ["N", "1a", 0.3042, 0.5987, 0.0174], ["N", "1a", 0.3517, 0.1143, 0.9783], ["Br", "1a", 0.1118, 0.6052, 0.3976], ["Br", "1a", 0.548, 0.2932, 0.5811]], "relaxed_in": "r²SCAN+rVV10", "starting_structure": "a measured one from the Crystallography Open Database"}, "values": {"filled_shells": {"C 2p": {"electrons_per_atom": 2.8, "centre_eV": -4.83, "lower_mark_eV": -9.5, "upper_mark_eV": -1.2}, "H 1s": {"electrons_per_atom": 0.7, "centre_eV": -5.92, "lower_mark_eV": -9.9, "upper_mark_eV": -3.2}, "N 2p": {"electrons_per_atom": 3.5, "centre_eV": -3.56, "lower_mark_eV": -4.8, "upper_mark_eV": -2.2}, "Br 4p": {"electrons_per_atom": 5.0, "centre_eV": -2.53, "lower_mark_eV": -5.6, "upper_mark_eV": -1.0}}, "shares_within_0.3_eV_of_the_valence_band_top_percent": {"C 2p": 93, "Br 4p": 3, "N 2p": 1, "H 1s": 1, "the rest": 2}, "shares_within_0.3_eV_of_the_conduction_band_bottom_percent": {"C 2p": 91, "N 2p": 2, "H 1s": 1, "the rest": 5}, "shares_of_the_highest_filled_state_percent": {"C 2p": 94, "Br 4p": 3, "N 2p": 1, "the rest": 1}, "shares_of_the_lowest_empty_state_percent": {"C 2p": 90, "N 2p": 3, "H 1s": 1, "the rest": 5}}, "ground_state": {"method": "r²SCAN+rVV10", "program": "our DFT code", "energy_above_hull_meV_per_atom": 265, "magnetic_order": "none"}, "notes_on_the_results": {"notes": ["The remaining notes are on the crystal's structure and ground state.", "The crystal's relaxation moved far from the starting structure.", "Its volume ends 7% smaller and its cell's b ends 8% shorter than in the measured structure from which it began. The calculation leaves out thermal and zero-point expansion."]}, "run_times": {"this_property": ["Our DFT code, r²SCAN+rVV10 single point with density of states (68 atoms, 36 k-points, 315-point k-mesh for the density of states): 9.0 min on 16 vCPUs (AMD EPYC)."]}}